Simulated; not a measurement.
{"formula": "In4S3", "space_group": "Pnnm", "property": "relaxed structure and formation energy", "method": {"name": "r²SCAN+rVV10", "program": "dft", "known_error": "On compounds with a large volume per atom in our tests, it missed measured formation enthalpies by 0.06 eV per atom and volumes by 1.7% on average. Its competing phases and elements may have used one too. Put on one zero, their energies agreed within 0.13 meV per atom in nine of ten, but about one magnetic run in fifty ended in another state."}, "notes": ["A learned potential took the relaxation's first steps, and DFT finished it. No distortion of lower symmetry was looked for, except any that an order of spins or orbitals brings, so the crystal may be unstable against one.", "The hull is built from a list of measured and predicted phases of these elements, in the same method. Most of those were relaxed by a learned potential and then loosely by DFT, which in a few left the potential's cell as it was.", "A label such as In1 counts that element's sites, in the structure's order.", "The formation energy is relative to fcc In and orthorhombic S₈."], "caution": "Some of these results are doubtful; see the notes after them.", "values": {"formation_energy_eV_per_atom": -0.584, "energy_above_hull_meV_per_atom": 21, "cohesive_energy_eV_per_atom": 3.42, "band_gap_eV": 0.76, "gap_is_direct": false, "least_direct_gap_eV": 0.78, "density_g_per_cm3": 5.2, "volume_Å3_per_atom": 25.33, "magnetic_order": "none", "dimensions_of_bonding": 3, "is_polar": false, "nearest_neighbours_Å": {"In–S": 2.52}, "neighbours": {"In1": "2 S at 2.66 Å and 2 In at 2.77 and 2.78 Å [2 more S at 3.47 Å]", "In2": "5 S (1 at 2.80, 2 at 3.10 and 2 at 3.29 Å) and 1 In at 3.43 Å [2 more S at 3.79 Å]", "In3 and In4": "3 S at 2.52 to 2.60 Å and 1 In at 2.77 to 2.78 Å [InS₃, with angles of 98, 99, 102 and 104°]", "S1": "5 In (2 at 2.56, 1 at 2.60 and 2 at 3.29 Å)", "S2": "3 In (2 at 2.52 and 1 at 2.80 Å)", "S3": "5 In (1 at 2.53, 2 at 2.66 and 2 at 3.10 Å)"}, "lowest_mixture_of_other_formulas": [{"formula": "InS", "space_group": "Pnnm", "share_of_atoms": 0.857, "formation_energy_eV_per_atom": -0.706, "structure_is_from": "the Materials Project"}, {"formula": "In", "share_of_atoms": 0.143}], "energy_above_that_mixture_meV_per_atom": 21}, "structure": {"cell": {"a": 12.132, "b": 14.986, "c": 3.9}, "sites": [["In", "4g", 0.0274, 0.1889, 0], ["In", "4g", 0.106, 0.4242, 0], ["In", "4g", 0.1412, 0.0288, 0], ["In", "4g", 0.1618, 0.7062, 0], ["S", "4g", 0.3394, 0.095, 0], ["S", "4g", 0.3368, 0.4242, 0], ["S", "4g", 0.3573, 0.766, 0]], "relaxed_in": "r²SCAN+rVV10", "before_relaxation": {"source": "a guess, made by putting other elements into another crystal's structure, and relaxing or resizing it with learned potentials", "space_group": "Pnnm", "cell": {"a": 12.153, "b": 15.173, "c": 3.909}, "sites": [["In", "4g", 0.0252, 0.1904, 0], ["In", "4g", 0.1121, 0.4276, 0], ["In", "4g", 0.1397, 0.0325, 0], ["In", "4g", 0.1651, 0.7079, 0], ["S", "4g", 0.3388, 0.0978, 0], ["S", "4g", 0.3417, 0.4287, 0], ["S", "4g", 0.3606, 0.7675, 0]]}}, "notes_on_the_results": {"notes": ["Through its 2 to 5 S, each In shares edges with 1 to 6 In, and corners with 4 to 10 In (In–S–In 94 to 163°).", "Learned potentials relaxed some other structures of this formula and put them higher, and DFT didn't calculate them. The nearest is in space group P2_1/c, and is estimated to lie about 115 meV per atom higher.", "The relaxed crystal is itself among the listed phases, one built by analogy with a form of In₄Se₃.", "No moments survive from a start with parallel spins.", "The band gap is indirect, from Γ to a point near k = (0, 0.11, 0). At their nearest, the two edges' k-points lie 0.05 Å⁻¹ apart. The least direct gap lies at a point near k = (0, 0.04, 0). Here k is in the reciprocal axes of the conventional cell.", "At its size, the gap in r²SCAN+rVV10 is typically 20 to 40% too narrow, by our tests, and can be under half the real one."]}, "run_times": {"relaxation_and_ground_state": ["The learned potential PET-MAD, first guess at the structure, which DFT may not use (28 atoms): 13 s on 4 vCPUs (Intel Xeon).", "r²SCAN+rVV10 single point (28 atoms, 12 k-points, spin-polarised): 11 s on 16 vCPUs (AMD EPYC).", "r²SCAN+rVV10 relaxation, 2 runs (28 atoms): 17 s (56 k-points, 2 steps) and 28 s (28 k-points, 9 steps) on 16 vCPUs (AMD EPYC).", "r²SCAN+rVV10 single point with band energies, 3 runs (28 atoms, 40 k-points): from 9 s (bands at 8 k-points) to 26 s (bands at 64 k-points) on 16 vCPUs (AMD EPYC), summing to 47 s.", "Together these used 28 vCPU-minutes."]}}